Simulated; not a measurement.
{"fragment": "CH3CCHC(CH3)O", "formula": "C5H7O", "face": "θ-CuAl₂(101)", "about": "Part of a network of reactions for the thermal atomic layer deposition of CuAl2 on itself. The slab was cut from the crystal at rev-vdW-DF2's lattice (a = 6.044, c = 4.870 Å), and is 6.3 Å thick, with its lowest 42% of atoms held and Al and Cu outermost. In rev-vdW-DF2 its surface energy is 20% above that of the lowest face that was tried, (001), at chemical potentials midway between those of the film's equilibria with its two neighbouring solids. In rev-vdW-DF2's tests of this slab with Cl, CO and an adatom, a finer k-mesh than the energies' moved an energy of adsorption by up to 0.03 eV (2.5%), a wider cell (where the site was the same) by 0.01 eV (1.1%), and more held layers by 0.11 eV (10.4%), where the percentages are of those energies' mean size. By rev-vdW-DF2's static energies this ending would take up more Al even at the film's Al-poor limit, so a lone fragment here binds to a face that would probably be partly covered. The film is taken to be this form of the crystal, though it may grow in another, or be amorphous.", "method": "Plane-wave PAW DFT. rev-vdW-DF2 made the structures and vibrations, from starts that learned potentials proposed, and r²SCAN+rVV10, optB88-vdW and RPBE are single points on those structures. optB88-vdW is close kin to rev-vdW-DF2, so their agreement shows little, and RPBE has no dispersion, so it binds large fragments too weakly. A star marks what is adsorbed. Each fragment is alone in its cell on a clean face, where a film that grows is crowded and rough. Energies are electronic, with no zero-point energy unless they say so. The slab is Al48Cu24, with its lowest 30 atoms held, in a cell of 1.41 nm² by 22.5 Å, with a dipole correction. Its k-mesh is 2×2 shifted for structures and 3×3 shifted for energies, which are extrapolated from a Gaussian smearing of 0.2 eV. Each energy had a search for lower electronic states. rev-vdW-DF2's also tested for a magnet, and the other methods have spin only where it found one. Free molecules and solids were relaxed in rev-vdW-DF2 too, in cells and meshes of their own, and each method has one cutoff for them and the slab. Atoms count as bonded within 1.22 times the sum of their covalent radii plus 0.1 Å, and hollows of different stacking aren't told apart. Wavenumbers are with the slab held still, so by the reduced mass the stretch of a bond to one of its atoms is too low, by up to about half where that atom is much the lighter.", "search": "The learned potential PET-MAD relaxed 112 starts, which were made by docking it at random sites. It then tried 96 changes to the lowest. Another learned potential relaxed 144 more starts. DFT relaxed 5 of the proposed structures.", "known_errors": ["Against 9 binding energies of H, O and small molecules on Ru, Rh and Ir, derived from measurements, the mean absolute error was 0.33 eV (29% of the mean size) in rev-vdW-DF2, 0.49 (43%) in r²SCAN+rVV10, 0.33 (29%) in optB88-vdW and 0.29 (25%) in RPBE. In rev-vdW-DF2, all of them were too strong. RPBE's error is mostly that of NH₃ and two alkanes, which it binds too weakly or not at all. In rev-vdW-DF2, 7 differences between them of over 0.2 eV (0.61 on average) were 25% off, and 100% had the right sign. So rev-vdW-DF2 missed our pass mark (0.2 eV and 25%, with differences under 50% off and 85% right in sign). Trends between faces are barely tested. No measured case had a halogen, a precursor or a large ligand, or was on Mo or a compound.", "A random 75 early fragments were searched again, about three times as hard and from another seed. In rev-vdW-DF2 that found a state over 0.1 eV lower (3% of a mean formation energy) in 6 of them, by at most 0.8 eV. The larger ones among them had had about 50 to 65 starts on PET-MAD, where later ones have 112."], "first_starts_that_became_something_else_on_PET-MAD": {"cyclo[C(CH3)(O)C(CH3)CH]*": 2}, "formation_energy_eV": {"reaction": "5 CH4(g) + H2O(g) → CH3CCHC(CH3)O* + 7.5 H2(g)", "rev-vdW-DF2": 4.24, "r²SCAN+rVV10": 4.64, "optB88-vdW": 4.01, "RPBE": 6.42, "range": "2.41 eV, 50% of their mean size (0.63 eV without RPBE)", "signs": "agree"}, "in_rev-vdW-DF2": {"bonded": "C to 1 Al and 1 Cu; C to 1 Cu; C to 1 Al; O to 2 Al", "bonds_to_the_slab_Å": {"C5–Al(s)": [1.98], "C5–Cu(s)": [2.19], "C6–Cu(s)": [2.25], "C8–Al(s)": [2.05], "O13–Al(s)": [1.87, 1.92]}, "own_bonds_Å": {"C1–C5": 1.5, "C5–C6": 1.38, "C6–C8": 1.5, "C8–C9": 1.52, "C8–O13": 1.5}, "bader_charge_e": -2.35, "bader_charges_e": {"C1": 0.02, "C5": -0.69, "C6": -0.14, "C8": -0.17, "C9": 0.02, "O13": -1.43}, "work_function_eV": {"clean": 4.6, "with_it": 4.1}, "d_band_centre_of_the_bonded_atoms_when_clean_eV": -3.3, "largest_move_of_a_slab_atom_Å": 0.94, "poses_and_their_eV_above_it_on_the_structures_mesh": [["C to 1 Al and 1 Cu; C to 1 Cu; C to 1 Al; O to 2 Al", 0.0], ["C to 1 Al and 1 Cu; C to 1 Cu; O to 1 Al", 0.06], ["C to 1 Al and 1 Cu; C to 1 Al; O to 1 Al", 0.21], ["C to 2 Al; C to 1 Cu; O to 2 Al", 0.24], ["C to 2 Al; C to 1 Cu; O to 1 Al", 0.27]], "structure_Å": "C1 0.00 0.00 2.25; H2 -0.83 0.49 1.71; H3 -0.47 -0.66 3.00; H4 0.58 0.77 2.78; C5 0.86 -0.84 1.34; C6 2.20 -1.01 1.60; H7 2.70 -0.49 2.43; C8 3.01 -2.11 0.99; C9 3.47 -3.10 2.05; H10 4.11 -3.89 1.62; H11 4.07 -2.58 2.81; H12 2.61 -3.58 2.55; O13 2.15 -2.82 -0.01; Al(s) 0.40 -2.15 -0.07; Cu(s) 1.92 0.32 -0.19; Al(s) 4.29 -1.06 -0.21; Al(s) 2.92 -3.64 -1.57"}, "notes_on_the_results": {"doubts": ["It moves an atom of the slab by 0.94 Å, so it doesn't simply lie on the face as that was cut."]}, "run_times": ["a search for a fragment's poses with the learned potential PET-MAD (85 atoms): 524 s on 16 vCPUs (AMD EPYC).", "relaxations with a learned potential, and not DFT (85 atoms): 40 s on one shared H100.", "rev-vdW-DF2 relaxation of a slab, 6 runs (72 to 85 atoms): 53 to 265 s each on 16 vCPUs (AMD EPYC, Intel Xeon).", "rev-vdW-DF2 single point on a slab, with a search for lower electronic states, 4 runs (72 to 85 atoms): 18 to 477 s each on 16 vCPUs (AMD EPYC, Intel Xeon).", "r²SCAN+rVV10 single point on a slab, with a search for lower electronic states, 2 runs (72 to 85 atoms): 152 to 264 s each on 16 vCPUs (Intel Xeon).", "optB88-vdW single point on a slab, with a search for lower electronic states, 2 runs (72 to 85 atoms): 28 to 51 s each on 16 vCPUs (AMD EPYC).", "RPBE single point on a slab, with a search for lower electronic states, 2 runs (72 to 85 atoms): 21 to 68 s each on 16 vCPUs (AMD EPYC, Intel Xeon).", "rev-vdW-DF2 force constants of an adsorbate by finite differences in the DFT code, 3 runs (85 atoms): 312 to 409 s each on 16 vCPUs (AMD EPYC)."]}